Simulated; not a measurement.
{"formula": "Y5Cu2Te2", "space_group": "Cmce", "property": "relaxed structure and formation energy", "method": {"name": "r²SCAN+rVV10", "program": "dft", "known_error": "On compounds with a large volume per atom in our tests, it missed measured formation enthalpies by 0.06 eV per atom and volumes by 1.7% on average. Its competing phases and elements may have used any of our builds. Put on one zero, their energies agreed within 0.13 meV per atom in nine of ten, but about one magnetic run in fifty ended in another state."}, "notes": ["A learned potential took the relaxation's first steps, and DFT finished it. No distortion of lower symmetry was looked for, except any that an order of spins or orbitals brings, so the crystal may be unstable against one.", "The values with spin–orbit coupling rest on a further run, with no atom moved and the spins started along c. All the others leave it out.", "The hull is built from a list of measured and predicted phases of these elements, in the same method. Most of those were relaxed by a learned potential and then loosely by DFT, which in a few left the potential's cell as it was.", "In our tests the cohesive energies of 22 transition metals missed by 0.4 eV per atom on average, and a compound carries its elements' errors in proportion.", "The states at the Fermi level are averaged over about 0.1 eV.", "A label such as Y1 counts that element's sites, in the structure's order.", "The formation energy is relative to hcp Y (ferromagnetic in r²SCAN+rVV10, unlike the real metal; the moments lower that metal by about 40 meV per Y atom), fcc Cu and trigonal Te."], "caution": "Some of these results are doubtful; see the notes after them.", "values": {"formation_energy_eV_per_atom": -0.795, "energy_above_hull_meV_per_atom": 28, "cohesive_energy_eV_per_atom": 4.68, "band_gap_eV": 0.0, "states_at_fermi_level_per_eV_per_atom": 0.67, "unenhanced_sommerfeld_coefficient_mJ_per_K2_per_mol_of_atoms": 1.59, "density_g_per_cm3": 5.93, "volume_Å3_per_atom": 25.73, "magnetic_order": "ferromagnetic", "kind_of_order_is_decided_in_this_method": false, "net_moment_μB_per_formula_unit": 0.76, "formation_energy_with_spin_orbit_eV_per_atom": -0.791, "band_gap_with_spin_orbit_eV": 0.0, "states_at_fermi_level_with_spin_orbit_per_eV_per_atom": 0.68, "dimensions_of_bonding": 3, "is_polar": false, "nearest_neighbours_Å": {"Cu–Cu": 2.81, "Y–Cu": 2.9, "Y–Te": 3.15}, "neighbours": {"Y1": "4 Cu at 3.06 Å, 2 Te at 3.15 Å and 8 Y at 3.46 Å", "Y2": "3 Cu (1 at 2.90, 1 at 2.94 and 1 at 2.98 Å), 3 Te (1 at 3.18, 1 at 3.19 and 1 at 3.20 Å) and 3 Y (2 at 3.46 and 1 at 3.53 Å)", "Cu": "1 Cu at 2.81 Å and 8 Y at 2.90 to 3.06 Å", "Te": "7 Y at 3.15 to 3.20 Å"}, "lowest_mixture_of_other_formulas": [{"formula": "Y7Cu2Te2", "space_group": "Imm2", "share_of_atoms": 0.407, "formation_energy_eV_per_atom": -0.678, "structure_is_from": "Alexandria"}, {"formula": "Y6CuTe5", "space_group": "C2/m", "share_of_atoms": 0.356, "formation_energy_eV_per_atom": -1.382, "structure_is_from": "Alexandria"}, {"formula": "YCu", "space_group": "Pnma", "share_of_atoms": 0.237, "formation_energy_eV_per_atom": -0.232, "structure_is_from": "the Materials Project"}], "energy_above_that_mixture_meV_per_atom": 28}, "structure": {"cell": {"a": 15.316, "b": 7.811, "c": 7.744}, "sites": [["Y", "4a", 0, 0, 0], ["Y", "16g", 0.1214, 0.1615, 0.3402], ["Cu", "8f", 0, 0.1288, 0.6265], ["Te", "8d", 0.206, 0, 0]], "relaxed_in": "r²SCAN+rVV10", "before_relaxation": {"source": "a calculated one from the Alexandria database", "space_group": "Cmce", "cell": {"a": 15.424, "b": 7.883, "c": 7.763}, "sites": [["Y", "4a", 0, 0, 0], ["Y", "16g", 0.1223, 0.1627, 0.3398], ["Cu", "8f", 0, 0.1285, 0.6255], ["Te", "8d", 0.2061, 0, 0]]}}, "notes_on_the_results": {"notes": ["Through its 2 Te, Y1 shares corners with 12 Y (Y–Te–Y 66 to 146°). Through its 3 Te, Y2 shares edges with 2 Y, and corners with 14 Y (Y–Te–Y 66 to 146°). That count leaves out Cu.", "Another structure of this formula, one built by analogy with a form of Y₅Ni₂Te₂, in space group Pnma, lies 25 meV per atom below the crystal. That structure has a formation energy of −0.820 eV per atom and 25.8 Å³ per atom, and is listed with 36 atoms in its primitive cell. On its own mesh of k-points, that structure's gap is zero in r²SCAN+rVV10 (a full calculation may find another magnetic order, and a gap that differs by about 1 eV).", "The relaxed crystal is itself among the listed phases, one from Alexandria.", "The magnetic order is undecided, since the lowest states are too close to rank with confidence. DFT often gives a metal weak moments that the real one lacks, so this one's may not be real."]}, "run_times": {"relaxation_and_ground_state": ["The learned potential PET-MAD, first guess at the structure, which DFT may not use (18 atoms): 11 s on 4 vCPUs (Intel Xeon).", "r²SCAN+rVV10 single point, 11 runs: from 12 s (18 atoms, 90 k-points, light settings) to 13 min (36 atoms, 48 k-points, spin-polarised, light settings) on 4 vCPUs, summing to 28 min.", "r²SCAN+rVV10 relaxation, 3 runs (18 atoms, 5 steps): from 43 s (90 k-points) to 2.6 min (90 k-points, spin-polarised) on 4 vCPUs, summing to 4.9 min.", "r²SCAN+rVV10 single point with band energies (18 atoms, 200 k-points, bands at 95 k-points, spin-polarised): 59 s on 16 vCPUs (AMD EPYC).", "r²SCAN+rVV10 single point with density of states (18 atoms, 48 k-points, 384-point k-mesh for the density of states, spin-polarised): 1.7 min on 4 vCPUs (Intel Xeon 6975P-C).", "r²SCAN+rVV10+SOC single point with density of states (18 atoms, 48 k-points, 384-point k-mesh for the density of states): 8.6 min on 16 vCPUs (AMD EPYC).", "Together these used 4.9 vCPU-hours."]}}